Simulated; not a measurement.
{"formula": "Ta3V3Sb2", "space_group": "R32", "property": "relaxed structure and formation energy", "method": {"name": "r²SCAN", "program": "dft", "known_error": "On compounds other than oxides and halides in our tests, it missed measured formation enthalpies by 0.06 eV per atom and volumes by 1.6% on average. Its competing phases and elements may have used any of our builds. Put on one zero, their energies agreed within 0.13 meV per atom in nine of ten, but about one magnetic run in fifty ended in another state."}, "notes": ["A learned potential took the relaxation's first steps, and DFT finished it. No distortion of lower symmetry was looked for, except any that an order of spins or orbitals brings, so the crystal may be unstable against one.", "The values with spin–orbit coupling rest on a further run, with no atom moved. All the others leave it out.", "The hull is built from a list of measured and predicted phases of these elements, in the same method. Most of those were relaxed by a learned potential and then loosely by DFT, which in a few left the potential's cell as it was.", "In our tests the cohesive energies of 22 transition metals missed by 0.4 eV per atom on average, and a compound carries its elements' errors in proportion.", "The states at the Fermi level are averaged over about 0.1 eV.", "The formation energy is relative to bcc Ta, bcc V and rhombohedral Sb.", "Our list of phases has no other structure of this formula, so none was compared."], "values": {"formation_energy_eV_per_atom": -0.196, "energy_above_hull_meV_per_atom": 25, "cohesive_energy_eV_per_atom": 5.57, "band_gap_eV": 0.0, "states_at_fermi_level_per_eV_per_atom": 0.39, "unenhanced_sommerfeld_coefficient_mJ_per_K2_per_mol_of_atoms": 0.93, "density_g_per_cm3": 11.73, "volume_Å3_per_atom": 16.62, "magnetic_order": "none", "formation_energy_with_spin_orbit_eV_per_atom": -0.197, "band_gap_with_spin_orbit_eV": 0.0, "states_at_fermi_level_with_spin_orbit_per_eV_per_atom": 0.38, "dimensions_of_bonding": 3, "is_polar": false, "nearest_neighbours_Å": {"Ta–V": 2.55, "V–Sb": 2.81}, "neighbours": {"Ta": "6 V (2 at 2.55, 2 at 3.06 and 2 at 3.18 Å, the nearest two 179° apart), 4 Sb (2 at 2.86 and 2 at 2.91 Å) and 4 Ta (2 at 3.07 and 2 at 3.13 Å)", "V": "6 Ta (2 at 2.55, 2 at 3.06 and 2 at 3.18 Å), 4 Sb (2 at 2.81 and 2 at 2.85 Å) and 4 V (2 at 3.07 and 2 at 3.25 Å)", "Sb": "6 V (3 at 2.81 and 3 at 2.85 Å) and 6 Ta (3 at 2.86 and 3 at 2.91 Å) [icosahedron]"}, "lowest_mixture_of_other_formulas": [{"formula": "Ta3Sb", "space_group": "Pm-3n", "share_of_atoms": 0.5, "formation_energy_eV_per_atom": -0.164, "structure_is_from": "the Materials Project"}, {"formula": "V3Sb", "space_group": "Pm-3n", "share_of_atoms": 0.5, "formation_energy_eV_per_atom": -0.278, "structure_is_from": "the Materials Project"}], "energy_above_that_mixture_meV_per_atom": 25}, "structure": {"cell": {"a": 7.242, "c": 8.785}, "sites": [["Ta", "9d", 0.2449, 0, 0], ["V", "9e", 0.7406, 0, 0.5], ["Sb", "6c", 0, 0, 0.2623]], "relaxed_in": "r²SCAN", "before_relaxation": {"source": "a calculated one from the Open Quantum Materials Database", "space_group": "R32", "cell": {"a": 7.271, "c": 8.819}, "sites": [["Ta", "9d", 0.2444, 0, 0], ["V", "9e", 0.7402, 0, 0.5], ["Sb", "6c", 0, 0, 0.2631]]}}, "notes_on_the_results": {"notes": ["No lower state came from starting with parallel or opposed spins."]}, "run_times": {"relaxation_and_ground_state": ["The learned potential PET-OMat, first guess at the structure, which DFT may not use (8 atoms): 12 s on 4 vCPUs (AMD EPYC).", "r²SCAN single point, 8 runs: from 11 s (8 atoms, 256 k-points, light settings) to 36 s (8 atoms, 256 k-points, spin-polarised, light settings) on 4 vCPUs (AMD EPYC), summing to 2.9 min.", "r²SCAN single point, 3 runs (16 atoms, 128 k-points, spin-polarised, light settings): 18 to 25 s each on 16 vCPUs (AMD EPYC), summing to 64 s.", "r²SCAN relaxation (8 atoms, 250 k-points, 5 steps): 27 s on 4 vCPUs (AMD EPYC).", "r²SCAN single point with band energies (8 atoms, 500 k-points, bands at 182 k-points): 14 s on 16 vCPUs (AMD EPYC).", "r²SCAN single point with density of states (8 atoms, 128 k-points, 1,024-point k-mesh for the density of states): 20 s on 4 vCPUs (AMD EPYC).", "r²SCAN+SOC single point with density of states (8 atoms, 128 k-points, 1,024-point k-mesh for the density of states): 26 s on 16 vCPUs (AMD EPYC).", "Together these used 43 vCPU-minutes."]}}